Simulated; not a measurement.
{"formula": "Ba2Pd4Zn3Sn", "space_group": "P-4m2", "property": "orbital make-up of the electronic states", "method": {"name": "r²SCAN, with Löwdin's projections of the states", "program": "our DFT code", "known_error": "In our tests on 61 crystals, our DFT code and VASP agreed within 0.05 eV on a centre and 1 point on a share nine times in ten, but another choice of orbitals often changes a share by 10 to 60% of itself, and typically moves a centre by 0.1 eV, or by 0.3 for an early metal's d and 0.7 for a metal's p."}, "notes": ["Our DFT code projects the states on free atoms' orbitals, made orthogonal by Löwdin's method, and our own script averages over energy, so counts and shares are approximate.", "A shell's centre is the mean energy of the middle 80% of its filled states, over all its element's atoms, and its marks are the means around their 10% and 90% points. Its count includes its share of the bonds, so a formally empty shell has one too.", "In our tests against measurement (in arXiv:1505.05245 and arXiv:2007.11150), r²SCAN put the d states of Zn and Cd 1.6 to 3.2 eV too high.", "Energies are from the Fermi level, and states are counted down to −12 eV, or −17 for Ba 5p, Zn 3d, Sn 5s and Sn 5p. A shell may have gaps between its marks, so its centre is a mean and needn't be a level. Weight in a distant band can pull a mark far out, and the centre too.", "Densities of states are of both spins, and are converged to about 5%, except beside narrow peaks and in dips. Those at the Fermi level are averaged over about 0.1 eV, so beside a steep edge they take in its tail.", "The rest of the states lies in shells that aren't named, such as most elements' outer s, or in no orbital, as between the atoms. Most metals' empty p shells aren't projected on, so their neighbours' counts and shares take in part of that weight.", "The empty d shell of Ba is projected on for the shares, and not for the counts.", "The d shell of Ba is wide enough to take in part of the neighbours' states, so its weight at the Fermi level can be too high.", "These states are calculated without spin–orbit coupling, which would split Ba 5p and Sn 5p."], "structure": {"cell": {"a": 4.524, "c": 10.669}, "sites": [["Ba", "2g", 0, 0.5, 0.2367], ["Pd", "1a", 0, 0, 0], ["Pd", "1b", 0.5, 0.5, 0], ["Pd", "2g", 0, 0.5, 0.6324], ["Zn", "1c", 0.5, 0.5, 0.5], ["Zn", "2g", 0, 0.5, 0.8809], ["Sn", "1d", 0, 0, 0.5]], "relaxed_in": "r²SCAN", "starting_structure": "a calculated one from the Alexandria database"}, "values": {"filled_shells": {"Ba 5p": {"electrons_per_atom": 6.0, "centre_eV": -13.47, "lower_mark_eV": -13.6, "upper_mark_eV": -12.8}, "Pd 4d": {"electrons_per_atom": 9.6, "centre_eV": -2.95, "lower_mark_eV": -4.2, "upper_mark_eV": -2.0}, "Zn 3d": {"electrons_per_atom": 10.0, "centre_eV": -7.23, "lower_mark_eV": -7.3, "upper_mark_eV": -7.1}, "Sn 5s": {"electrons_per_atom": 1.6, "centre_eV": -7.33, "lower_mark_eV": -8.8, "upper_mark_eV": -1.5}, "Sn 5p": {"electrons_per_atom": 3.1, "centre_eV": -2.82, "lower_mark_eV": -5.8, "upper_mark_eV": -0.3}}, "states_at_the_fermi_level_per_eV_per_atom": 0.5, "mean_states_per_eV_per_atom_in_ranges_from_the_fermi_level": {"−1.5 to 0 eV": 0.36, "−0.3 to 0 eV": 0.51, "0 to 0.3 eV": 0.47, "0 to 1.5 eV": 0.48}, "shares_at_the_fermi_level_percent": {"Ba 5d": 24, "Sn 5p": 20, "Pd 4d": 19, "Sn 5s": 1, "the rest": 35}, "states_at_the_fermi_level_per_eV_per_atom_of_its_element": {"Ba 5d": 0.61, "Pd 4d": 0.25, "Zn 3d": 0.007, "Sn 5s": 0.043, "Sn 5p": 1.0}}, "ground_state": {"method": "r²SCAN", "program": "our DFT code", "energy_above_hull_meV_per_atom": 108, "magnetic_order": "none"}, "notes_on_the_results": {"notes": ["Within 1.5 eV of the Fermi level the density of states, per eV and atom and averaged over about 0.1 eV, is highest (0.66) at the upper end of that range. Within 1.5 eV of the Fermi level it is lowest (0.23) at −1.25 eV."]}, "run_times": {"this_property": ["Our DFT code, r²SCAN single point with density of states, 2 runs (10 atoms, 256 k-points, 1,350-point k-mesh for the density of states): 28 to 31 s each on 16 vCPUs (AMD EPYC).", "Of these, the runs added for the analysis of the shells (methods run: r²SCAN) used 8.3 vCPU-minutes.", "Of these, the runs added for the analysis of the Fermi level (methods run: r²SCAN) used 7.5 vCPU-minutes.", "A calculation may also rest on runs that weren't added for it."]}}